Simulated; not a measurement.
{"formula": "Rb2YNp3O12", "space_group": "P-1", "property": "relaxed structure and formation energy", "method": {"name": "r²SCAN+U (U = 1 eV on Np)", "program": "dft", "known_error": "On 18 oxides and halides of Np and Pu in our tests, each left out of the fit of its elements' energies, it missed measured formation enthalpies by 0.04 eV per atom on average, but, partly against estimated enthalpies, it put some halides 0.05 to 0.27 too low."}, "notes": ["A learned potential took the relaxation's first steps, and DFT finished it. No distortion of lower symmetry was looked for, except any that an order of spins or orbitals brings, so the crystal may be unstable against one.", "The values with spin–orbit coupling rest on a further run, with no atom moved and the spins started along c. All the others leave it out.", "The hull is built from a list of measured and predicted phases of these elements, in the same method. Most of those were relaxed by a learned potential and then loosely by DFT, which in a few left the potential's cell as it was.", "The energies of the metals with a U, and of O₂, F₂ and Cl₂, each have a shift that is fitted to measured formation enthalpies.", "A label such as Np1 counts that element's sites, in the structure's order.", "The formation energy is relative to bcc Rb, hcp Y (ferromagnetic in r²SCAN, unlike the real metal; the moments lower that metal by about 40 meV per Y atom), Np's fitted energy and O₂'s fitted energy.", "Our list of phases has no other structure of this formula, so none was compared.", "The moments on neptunium are the spins alone, without the orbital moment, which opposes the spin and is usually as large or larger. The real moments on neptunium, and their order, may be quite different, or they may vanish.", "Neptunium has no stable isotope, so this crystal is radioactive.", "The formation energy isn't corrected for spin–orbit coupling.", "In our tests on NpO₂ and PuO₂, the gap in r²SCAN+U was 0.9 to 1.4 eV too narrow (against the measured gaps in McCleskey et al., J. Appl. Phys. 113, 013515, 2013).", "With spin–orbit coupling a gap in r²SCAN+U is usually too narrow, so it needn't be nearer the real one than the gap without.", "r²SCAN+U can choose the wrong magnetic order, or give one to a crystal that really has none.", "With a U, an order of the f orbitals can distort a crystal far more than it really does."], "caution": "Some of these results are doubtful; see the notes after them.", "structure": {"cell": {"a": 7.692, "b": 7.767, "c": 7.786, "alpha": 61.62, "beta": 62.35, "gamma": 61.89}, "sites": [["Rb", "2i", 0.4746, 0.344, 0.336], ["Y", "1a", 0, 0, 0], ["Np", "1b", 0, 0, 0.5], ["Np", "1c", 0, 0.5, 0], ["Np", "1d", 0.5, 0, 0], ["O", "2i", 0.07, 0.7073, 0.6654], ["O", "2i", 0.0797, 0.6635, 0.0565], ["O", "2i", 0.0837, 0.0507, 0.6642], ["O", "2i", 0.3011, 0.3253, 0.9243], ["O", "2i", 0.3169, 0.9341, 0.3035], ["O", "2i", 0.3392, 0.9253, 0.9321]], "relaxed_in": "r²SCAN+U (U = 1 eV on Np)", "before_relaxation": {"source": "a calculated one from the Alexandria database", "space_group": "R-3m", "cell": {"a": 7.986, "c": 18.766}, "sites": [["Rb", "6c", 0, 0, 0.3752], ["Y", "3a", 0, 0, 0], ["Np", "9d", 0.5, 0, 0.5], ["O", "18h", 0.1272, 0.8728, 0.1836], ["O", "18h", 0.1382, 0.8618, 0.9348]]}}, "values": {"formation_energy_eV_per_atom": -2.858, "energy_above_hull_meV_per_atom": 62, "band_gap_eV": 1.52, "gap_is_direct": true, "least_direct_gap_eV": 1.52, "density_g_per_cm3": 5.62, "volume_Å3_per_atom": 19.07, "magnetic_order": "ferrimagnetic", "kind_of_order_is_decided_in_this_method": true, "net_moment_μB_per_formula_unit": 0.0, "band_gap_with_spin_orbit_eV": 1.12, "dimensions_of_bonding": 3, "is_polar": false, "nearest_neighbours_Å": {"Np–O": 1.92, "Y–O": 2.24, "Rb–O": 3.06}, "neighbours": {"Rb": "9 O at 3.06 to 3.93 Å [5 more O at 4.05 to 4.08 Å]", "Y": "6 O (2 at 2.24, 2 at 2.25 and 2 at 2.26 Å) [YO₆ octahedron, angles 85 to 95°]", "Np1": "6 O (2 at 1.92, 2 at 1.96 and 2 at 2.16 Å) [NpO₆ octahedron, uneven bonds]", "Np2": "6 O (2 at 1.92, 2 at 2.02 and 2 at 2.28 Å) [NpO₆ octahedron, uneven bonds, angles 86 to 94°]", "Np3": "6 O (2 at 1.93, 2 at 2.07 and 2 at 2.20 Å) [NpO₆ octahedron, uneven bonds]", "O1": "2 Np at 1.96 and 2.28 Å (140° apart) and 1 Rb at 3.33 Å", "O2": "1 Np at 1.92 Å, 1 Y at 2.25 Å and 2 Rb at 3.37 and 3.74 Å", "O3 and O6": "1 Np at 1.92 to 1.93 Å, 1 Y at 2.24 to 2.26 Å and 1 Rb at 3.06 to 3.34 Å", "O4 and O5": "2 Np at 2.02 to 2.20 Å (140 to 143° apart) and 1 Rb at 3.11 to 3.20 Å"}, "shortest_distances_of_other_pairs_Å": {"Y–Np": 3.85, "Np–Np": 3.98}, "lowest_mixture_of_other_formulas": [{"formula": "Rb2Np2O7", "space_group": "Imma", "share_of_atoms": 0.611, "formation_energy_eV_per_atom": -2.801, "structure_is_by_analogy": true}, {"formula": "YNpO4", "space_group": "R-3m", "share_of_atoms": 0.333, "formation_energy_eV_per_atom": -3.625, "structure_is_from": "Alexandria"}, {"formula": "O2", "share_of_atoms": 0.056}], "energy_above_that_mixture_meV_per_atom": 62}, "notes_on_the_results": {"notes": ["The crystal's relaxation moved far from the starting structure.", "The crystal's relaxation began in space group R-3m with 18 atoms in the primitive cell, and didn't keep that symmetry.", "Through its 6 O, Y shares corners with 6 Np. Through its 6 O, each Np shares corners with 2 Y and 4 Np (Np–O–Np 140 to 143°). That count leaves out Rb.", "Its opposed Np moments are equal, as in an antiferromagnet, and it counts as ferrimagnetic only because no symmetry relates their sites.", "Occupations of the f shells' natural orbitals, out of 1 for each spin, with U = 1 eV on Np: Np2, majority 1.00, 0.49, 0.39, 0.21, 0.16, 0.13, 0.11 and minority 0.39, 0.28, 0.17, 0.14, 0.12, 0.11, 0.00; Np3, majority 1.00, 0.48, 0.34, 0.25, 0.16, 0.14, 0.11 and minority 0.39, 0.25, 0.18, 0.15, 0.13, 0.11, 0.00; Np1, majority 0.47, 0.43, 0.26, 0.22, 0.21, 0.20, 0.00 and minority 0.47, 0.42, 0.28, 0.22, 0.21, 0.20, 0.00. These 5f orbitals are found without spin–orbit coupling, which would mix them, so the real states are combinations of them.", "The electrons with a U may settle in several states, and this is the lowest that a search found in this cell. The orbitals with a U have less symmetry than the starting structure, and the atoms were free to follow.", "The band gap is direct, at Γ. Both edges of the gap belong to the spin of the positive moments. The conduction bands are as low at the zone-boundary point k = (0.5, 0.5, 0.5), to within 0.01 eV. Here k is in the reciprocal axes of the conventional cell."]}, "run_times": {"relaxation_and_ground_state": ["The learned potential PET-OMat, first guess at the structure, which DFT may not use (18 atoms): 14 s on 4 vCPUs (AMD EPYC).", "r²SCAN+U single point, 4 runs (18 atoms, 3×3×3 k-mesh): from 27 s to 2.0 min (both of those: spin-polarised) on 4 vCPUs (Intel Xeon), summing to 4.2 min.", "r²SCAN+U single point, 19 runs (spin-polarised): from 21 s (18 atoms, 3×3×3 k-mesh) to 5.5 min (36 atoms, 72 k-points) on 16 vCPUs, summing to 21 min.", "r²SCAN+U search for the lowest filling of the orbitals, 3 runs (18 atoms, spin-polarised, light settings): from 44 s (12 k-points) to 7.9 min (2×2×2 k-mesh) on 4 vCPUs (Intel Xeon), summing to 13 min.", "r²SCAN+U relaxation, 2 runs (18 atoms, spin-polarised): 4.7 min (4×4×4 k-mesh, 11 steps) and 5.2 min (3×3×3 k-mesh, 17 steps) on 16 vCPUs (Intel Xeon).", "r²SCAN+U single point with band energies, 3 runs (18 atoms, spin-polarised): from 44 s (144 k-points, bands at 14 k-points) to 2.3 min (144 k-points, bands at 124 k-points) on 16 vCPUs, summing to 4.0 min.", "r²SCAN+U+SOC single point with band energies, 2 runs (18 atoms, 3×3×3 k-mesh): 3.2 min (bands at 17 k-points) and 19 min (with a search for the band edges over many further k-points) on 16 vCPUs (Intel Xeon).", "Together these used 16 vCPU-hours."]}}